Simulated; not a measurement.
{"formula": "HfNb2Pd9", "space_group": "I4/mmm", "property": "plasma frequency and Fermi velocity", "method": {"name": "r²SCAN", "program": "The DFT code and BoltzTraP2 26.3.1", "known_error": "In our tests on 28 metals, its plasma frequencies missed the measured ones by 13% in the median and were mostly too high, most of all in the magnets Fe and FeSn, at 1.7 and 2.6 times the measured."}, "notes": ["BoltzTraP2 interpolated the bands from 119 irreducible k-points. The sums over the Fermi surface are at 300 K, without spin–orbit coupling. The plasma frequency is Drude's, unscreened. All electrons are taken to have one mean free path λ, which isn't calculated. Correlations that make electrons heavier are left out."], "structure": {"cell": {"a": 3.924, "c": 24.116}, "sites": [["Hf", "2a", 0, 0, 0], ["Nb", "4e", 0, 0, 0.3333], ["Pd", "2b", 0, 0, 0.5], ["Pd", "4d", 0, 0.5, 0.25], ["Pd", "4e", 0, 0, 0.1679], ["Pd", "8g", 0, 0.5, 0.0857]], "relaxed_in": "r²SCAN", "starting_structure": "a calculated one, made by putting other elements into a structure from the Materials Project or the Crystallography Open Database and relaxing it with the learned potential PET-OMat"}, "values": {"plasma_frequency_eV": 4.07, "rms_fermi_velocity_1e5_m_per_s": 5.26, "resistivity_times_mean_free_path_1e-16_ohm_m2": 16.8, "lowest_plasma_frequency_eV": 2.68, "highest_plasma_frequency_eV": 4.61, "resistivity_times_mean_free_path_along_best_axis_1e-16_ohm_m2": 13.0, "resistivity_times_mean_free_path_along_worst_axis_1e-16_ohm_m2": 42.0}, "ground_state": {"method": "r²SCAN", "program": "dft", "energy_above_hull_meV_per_atom": 22, "magnetic_order": "none"}, "notes_on_the_results": {"notes": ["The plasma frequency is 4.61 eV in the ab plane and 2.68 along c, with a root mean square of 4.07. On their own k-mesh, these sums have 0.35 states per eV and atom at the Fermi level.", "The resistivity times λ is 13.0 × 10⁻¹⁶ Ω m² in the ab plane and 42.0 along c, with a harmonic mean of 16.8."]}, "run_times": {"this_property": ["r²SCAN single point with band energies (12 atoms, 256 k-points, bands at 51 k-points): 35 s on 4 vCPUs (Intel Xeon).", "r²SCAN single point with band energies, 2 runs (12 atoms, 256 k-points): 21 s (bands at 119 k-points) and 42 s (bands at 320 k-points) on 16 vCPUs (Intel Xeon).", "BoltzTraP2, band interpolation and Boltzmann transport, 2 runs (12 atoms, 10 bands): 6 s (51 irreducible k-points) and 7 s (119 irreducible k-points) on 4 vCPUs (Intel Xeon).", "Together these used 20 vCPU-minutes."]}}